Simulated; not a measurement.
{"formula": "BaNi2Si2", "space_group": "Cmcm", "property": "vacancy", "of": {"defect": "Ni vacancy", "charge": 0}, "method": {"name": "r²SCAN supercell, relaxed in a fixed cell", "program": "dft", "known_error": "In 25 pure metals the vacancy's energy was 0.3 eV from the measured one on average and up to 1.1 eV off; no alloy or metallic compound was checked, and of magnetic compounds only two oxides, whose O vacancies were 0.3 and 0.9 eV too high."}, "notes": ["It is in a supercell of 60 atoms that repeats every 10.0 Å.", "In the compound the chemical potential of Ni is at most its element's, and wherever it is lower, the vacancy costs less by as much."], "values": {"formation_energy_with_its_atom_put_in_its_element_eV": 1.66, "the_same_with_no_atom_moved_eV": 1.91, "element_as": "ferromagnetic fcc Ni (space group Fm-3m)", "change_of_net_moment_muB": 0.0}, "structure": {"cell": {"a": 6.45, "b": 5.326, "c": 11.484}, "sites": [["Ba", "4c", 0, 0.2029, 0.25], ["Ni", "8e", 0.204, 0, 0], ["Si", "8f", 0, 0.3113, 0.565]], "relaxed_in": "r²SCAN", "starting_structure": "a measured one from the Crystallography Open Database"}, "ground_state": {"method": "r²SCAN", "program": "dft", "energy_above_hull_meV_per_atom": 0, "magnetic_order": "none"}, "notes_on_the_results": {"notes": ["Relaxing moves the nearest atoms: 4 Si by 0.14 Å inwards; 1 Ni by 0.04 Å outwards.", "A learned potential (PET-OMat) gave DFT its first guess, and found no other low minimum by pushing the atoms around this vacancy."]}, "run_times": {"this_property": ["The learned potential PET-OMat, relaxations of a supercell with a vacancy (59 atoms, 1 defect position): 36 s on 16 vCPUs (AMD EPYC).", "r²SCAN relaxation in a fixed cell, 2 runs (18 k-points, 4 steps): 50 s (60 atoms) and 66 s (59 atoms) on 16 vCPUs (AMD EPYC).", "r²SCAN single point, 5 runs: from 38 s (10 atoms, 720 k-points) to 3.2 min (59 atoms, 120 k-points) on 16 vCPUs (AMD EPYC), summing to 7.9 min.", "r²SCAN single point (10 atoms, 108 k-points): 25 s on 4 vCPUs (AMD EPYC).", "Together these used 2.8 vCPU-hours.", "Its runs, timed or not, include those on the perfect crystal, but not any shared ones behind its element's energy."]}}